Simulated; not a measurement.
{"formula": "V3Mn2Ru", "space_group": "P4/mmm", "property": "Mössbauer parameters", "of": {"nucleus": "99Ru"}, "method": {"name": "r²SCAN", "program": "dft", "known_error": "In our tests its isomer shifts missed 11 measured ones by 0.06 mm/s on average, of a range of 1.9."}, "notes": ["The parameters are for atoms at rest. Velocities are for the γ ray of 89.4 keV. The coupling is eQVzz, for the excited level's tabulated quadrupole moment Q of +231 mb (Stone, IAEA, INDC(NDS)-0833, 2021).", "The hyperfine field rests on the calculated magnetic order, leaves out its orbital and dipolar parts, which can be as large, and isn't given as a value. In our tests on two oxides, with parallel spins, it was 0.9 and 2.9 times the measured one.", "The isomer shift is against Ru metal, from the density at the nucleus by a straight line that is fitted to the measured shifts of 11 sites. Four of those are complex ions, which we calculated in salts of our own choice. We haven't compared this nucleus's calculated couplings with measured ones.", "The gradients are those of the magnetic state, whose order, uneven filling of the orbitals or slight distortion can give a site a gradient or an asymmetry that the structure's symmetry forbids.", "The remaining notes are on the crystal's structure and ground state.", "r²SCAN can give a metal moments that are too large, or that the real one lacks, and can choose the wrong order.", "r²SCAN's large moments on V made several metals' volumes over 5% too large in our tests."], "values": {"sites": {"Ru": {"isomer_shift_mm_per_s": 0.09, "quadrupole_coupling_mm_per_s": 0.18, "Vzz_1e21_V_per_m2": 2.33, "asymmetry": 0, "Vzz_axis": "along c", "contact_hyperfine_field_T": null}}}, "structure": {"cell": {"a": 2.988, "c": 8.986}, "sites": [["V", "1a", 0, 0, 0], ["V", "2g", 0, 0, 0.3306], ["Mn", "2h", 0.5, 0.5, 0.1642], ["Ru", "1d", 0.5, 0.5, 0.5]], "relaxed_in": "r²SCAN", "starting_structure": "a calculated one from the Open Quantum Materials Database"}, "ground_state": {"method": "r²SCAN", "program": "dft", "energy_above_hull_meV_per_atom": 17, "magnetic_order": "ferrimagnetic"}, "notes_on_the_results": {"notes": ["At Ru the calculation gives a contact hyperfine field of +2.0 T, counted as positive along the crystal's net spin moment.", "By Löwdin's projections, Ru's d orbitals hold 7.38 electrons, and dxy + dx²−y² − (dxz + dyz)/2 − dz² is +0.01, with z along the axis of Vzz. These counts move charge from anions to cations, so they compare only between sites with like neighbours, and to about 0.03 electron. A positive imbalance makes Vzz more positive, but uneven p orbitals, which aren't counted, often outweigh it."]}, "run_times": {"this_property": ["r²SCAN single point with electric field gradients, 2 runs (6 atoms, spin-polarised): 63 s (4,704 k-points) and 66 s (2,250 k-points) on 16 vCPUs (AMD EPYC).", "r²SCAN single point (6 atoms, 1,152 k-points, spin-polarised): 71 s on 4 vCPUs (AMD EPYC).", "Together these used 39 vCPU-minutes."]}}